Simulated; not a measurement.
{"material": "amorphous C₅₂H₄₈ at 1.693 g/cm³", "family": "covalent amorphous films", "design": {"base": "C", "second": "H", "second_percent": 48, "third": null, "third_percent": 0, "fourth": null, "fourth_percent": 0, "packing": 74}, "nominal_atomic_percent": {"C": 52.0, "H": 48.0}, "method": "One cell of this glass, which learned potentials quenched from the melt and DFT then relaxed. One cell's values scatter about the glass's. Springs hindered gas molecules from forming while it was hot, and where there is Si they also hinder any O from bonding to C or H. The density is an input. So fast a quench leaves far more dangling bonds than a real film has, and the composition may really crystallise or unmix. VASP then calculated the cells in r²SCAN+rVV10 at one k-point, without spin. A learned potential proposes how the ions follow a strain or a field, and directions in which it slides are pinned. That can leave one cell's modulus a fifth too high. The moduli are Voigt's averages, an upper bound. Neighbours are counted within 0.4 Å of the sum of their covalent radii but not across four-membered rings, and their means are over the atoms other than hydrogen. The mean bond length averages each kind of bond's median, and leaves out bonds to hydrogen. The formation energy is from the elements' crystals and molecules, with no correction. The electrons' responses are plain r²SCAN's. The spectrum is of independent electrons on a finer mesh, with the empty bands raised by HSE06's shift. The index is at 633 nm, from ε∞ in a finite field, with that spectrum's dispersion.", "check_against_measurements": {"summary": "Against measurements on deposited films, at their measured densities, this method's mean error, and its root-mean-square error in a change, were: Young's modulus 15% high and 31% (9 cases, and 4 with no value); index 31% high and 76% (10 cases, and 7 with no value); dielectric constant κ 4% low and 23% (13 cases, and 1 with no value). Over amorphous materials of all sorts, they were 1% high and 2% for 50 bond lengths, and 1% high and 13% for 53 coordination numbers. The index did no better than predicting no change. No formation energy or thermal conductivity was compared.", "properties": {"Young's modulus": {"bar": "missed, with an error in a change of 31%, against a bar of 22% and 143% for predicting no change", "least_change_taken_as_resolved": "37%"}, "dielectric constant κ": {"bar": "missed, with an error in a change of 23%, against a bar of 15% and 40% for predicting no change", "least_change_taken_as_resolved": "27%"}, "mean bond length": {"bar": "missed, with an error in a change of 2.7% among films, against a bar of 2% and 22% for predicting no change", "least_change_taken_as_resolved": "4%"}, "mean coordination number": {"bar": "missed, with an error in a change of 13% (15% among films), against a bar of 10% and 69% for predicting no change", "least_change_taken_as_resolved": "17%"}}, "failed": {"refractive index": "an error in a change of 76%, against a bar of 3.5% and 18% for predicting no change"}}, "atoms_in_the_cell": {"C": 78, "H": 72}, "density_g_per_cm3": 1.693, "mean_coordination": 3.462, "mean_bond_length_angstrom": 1.49, "formation_energy_ev_per_atom": 0.118, "pressure_gpa": 5.811, "failures": ["It gave no elastic constants. The learned potential, which proposes the ions' moves, kept sliding into other minima."], "structure_from_the_learned_potential": {"cubic_cell_side_angstrom": 9.967, "positions_angstrom": {"C": [[7.583, 6.153, 2.018], [7.846, 8.383, 3.124], [5.594, 0.183, 5.593], [2.965, 6.893, 0.943], [6.039, 2.011, 7.308], [3.019, 3.753, 4.223], [6.516, 4.331, 6.404], [5.25, 9.171, 6.704], [9.3, 3.68, 8.149], [7.219, 7.506, 8.132], [3.431, 6.129, 4.943], [6.121, 8.261, 0.196], [7.893, 9.888, 2.81], [4.522, 0.094, 7.735], [8.424, 7.455, 2.01], [8.464, 9.664, 0.433], [7.331, 7.853, 9.584], [4.351, 5.399, 9.401], [9.921, 8.804, 6.458], [0.938, 9.795, 6.893], [1.46, 4.518, 6.858], [6.939, 5.732, 3.37], [9.278, 0.287, 3.094], [0.952, 4.372, 5.472], [3.175, 0.577, 7.296], [6.537, 3.641, 1.418], [4.95, 9.69, 1.727], [0.264, 0.245, 2.097], [6.306, 3.791, 8.943], [6.144, 9.275, 1.173], [6.78, 3.34, 7.594], [4.217, 8.202, 6.11], [6.665, 8.779, 7.348], [2.955, 3.227, 0.416], [4.893, 4.129, 9.227], [9.746, 0.458, 0.699], [6.135, 1.495, 6.06], [3.663, 8.101, 0.306], [9.613, 5.02, 5.266], [7.006, 4.291, 3.79], [2.603, 0.171, 1.37], [0.806, 3.496, 7.877], [6.293, 6.261, 8.085], [0.812, 7.517, 8.416], [9.865, 7.028, 2.271], [6.727, 2.264, 4.969], [2.696, 1.962, 7.183], [1.576, 3.818, 4.41], [6.741, 3.765, 5.029], [5.235, 1.313, 8.26], [4.951, 6.59, 8.722], [8.481, 8.09, 0.502], [3.825, 4.811, 4.4], [1.257, 2.122, 7.53], [4.441, 7.288, 4.92], [0.74, 3.376, 3.242], [7.371, 0.114, 1.383], [9.723, 7.785, 7.406], [6.273, 5.613, 6.727], [2.547, 4.496, 0.739], [7.374, 3.408, 2.608], [4.955, 7.692, 9.711], [3.263, 5.588, 0.293], [8.515, 6.972, 7.48], [8.368, 8.111, 4.558], [2.313, 9.56, 6.907], [3.612, 2.481, 3.713], [8.288, 3.135, 7.466], [1.564, 9.838, 2.356], [3.758, 9.246, 1.241], [2.906, 8.377, 6.358], [4.178, 3.033, 9.733], [2.038, 9.12, 3.544], [9.282, 9.063, 5.238], [4.579, 1.721, 9.379], [0.444, 1.045, 7.377], [6.998, 3.433, 0.146], [9.627, 0.362, 4.518]], "H": [[2.49, 6.435, 4.473], [0.702, 0.642, 4.675], [0.992, 8.362, 9.089], [8.847, 7.139, 4.589], [6.825, 9.61, 8.029], [5.884, 5.999, 3.268], [6.773, 8.158, 3.149], [7.746, 1.918, 4.772], [0.582, 7.855, 2.15], [8.176, 9.941, 9.381], [6.769, 5.524, 8.768], [9.236, 4.922, 4.26], [0.502, 0.169, 9.913], [0.57, 6.644, 9.023], [8.544, 2.546, 6.598], [3.175, 5.972, 5.99], [4.304, 7.898, 4.02], [6.182, 1.976, 4.071], [3.961, 0.956, 9.797], [7.979, 2.995, 0.034], [7.107, 1.164, 1.215], [4.333, 9.403, 8.582], [0.396, 4.23, 2.655], [8.747, 6.047, 8.007], [8.406, 3.647, 2.325], [8.2, 6.668, 6.491], [2.776, 2.232, 6.11], [3.303, 6.798, 1.983], [9.349, 1.109, 7.55], [7.207, 0.399, 3.503], [1.242, 8.659, 4.119], [8.842, 4.729, 5.96], [1.314, 3.757, 8.81], [4.245, 6.868, 7.926], [2.317, 2.393, 0.643], [2.201, 7.717, 5.879], [6.287, 9.698, 4.884], [4.226, 2.635, 2.823], [3.02, 1.138, 1.664], [4.682, 0.365, 5.01], [2.847, 1.743, 3.503], [1.24, 5.514, 7.23], [9.092, 4.322, 8.998], [7.296, 6.319, 4.198], [1.668, 4.656, 1.343], [6.771, 6.242, 1.301], [4.863, 4.647, 4.179], [2.536, 4.375, 6.927], [9.076, 1.195, 4.98], [0.053, 6.593, 3.254], [7.477, 7.957, 5.168], [4.958, 0.602, 2.364], [3.006, 8.393, 9.437], [7.441, 2.353, 2.85], [5.453, 6.942, 4.83], [1.287, 2.722, 2.571], [6.203, 6.315, 5.924], [7.4, 8.967, 6.578], [1.899, 7.077, 0.993], [1.788, 7.325, 7.963], [2.179, 0.326, 0.373], [0.16, 6.261, 1.54], [9.821, 2.845, 3.577], [8.229, 5.377, 1.62], [9.535, 1.52, 0.516], [3.322, 2.692, 7.682], [9.813, 6.075, 5.468], [9.395, 7.725, 0.074], [5.558, 4.074, 1.57], [2.635, 9.724, 4.237], [2.711, 8.334, 3.203], [4.253, 2.069, 4.488]]}}, "structure_relaxed_by_dft": {"cubic_cell_side_angstrom": 9.967, "positions_angstrom": {"C": [[7.599, 6.153, 1.994], [7.827, 8.378, 3.102], [5.536, 0.177, 5.56], [3.123, 6.915, 1.098], [6.031, 1.984, 7.289], [3.018, 3.753, 4.177], [6.505, 4.312, 6.408], [5.245, 9.157, 6.682], [9.299, 3.634, 8.141], [7.21, 7.513, 8.096], [3.44, 6.12, 4.907], [6.114, 8.29, 0.169], [7.885, 9.875, 2.809], [4.531, 0.052, 7.748], [8.43, 7.457, 1.993], [8.485, 9.663, 0.434], [7.313, 7.831, 9.576], [4.389, 5.43, 9.452], [9.965, 8.718, 6.394], [0.963, 9.724, 6.871], [1.483, 4.47, 6.848], [6.944, 5.716, 3.341], [9.269, 0.293, 3.133], [0.956, 4.351, 5.461], [3.183, 0.492, 7.388], [6.496, 3.553, 1.448], [4.96, 9.796, 1.637], [0.275, 0.256, 2.144], [6.301, 3.752, 8.948], [6.157, 9.308, 1.146], [6.773, 3.304, 7.583], [4.229, 8.17, 6.092], [6.677, 8.789, 7.32], [2.935, 3.263, 0.414], [4.891, 4.145, 9.242], [9.778, 0.423, 0.721], [6.074, 1.491, 6.029], [3.634, 8.131, 0.324], [9.616, 5.016, 5.286], [7.023, 4.285, 3.785], [2.596, 0.225, 1.358], [0.81, 3.454, 7.863], [6.285, 6.28, 8.091], [0.817, 7.444, 8.405], [9.876, 7.045, 2.276], [6.649, 2.263, 4.936], [2.69, 1.881, 7.167], [1.572, 3.823, 4.382], [6.712, 3.761, 5.026], [5.238, 1.282, 8.258], [4.931, 6.618, 8.715], [8.479, 8.086, 0.494], [3.825, 4.817, 4.321], [1.241, 2.062, 7.515], [4.458, 7.278, 4.893], [0.716, 3.413, 3.205], [7.4, 0.125, 1.379], [9.746, 7.722, 7.35], [6.256, 5.598, 6.749], [2.591, 4.533, 0.814], [7.397, 3.389, 2.624], [4.911, 7.818, 9.608], [3.335, 5.618, 0.394], [8.495, 6.945, 7.442], [8.333, 8.093, 4.53], [2.321, 9.473, 6.944], [3.595, 2.483, 3.651], [8.281, 3.085, 7.467], [1.591, 9.916, 2.394], [3.761, 9.322, 1.209], [2.914, 8.309, 6.371], [4.141, 3.055, 9.705], [2.092, 9.362, 3.659], [9.282, 9.038, 5.199], [4.53, 1.733, 9.332], [0.441, 0.982, 7.376], [6.972, 3.406, 0.16], [9.525, 0.422, 4.592]], "H": [[2.486, 6.439, 4.465], [0.577, 0.748, 4.813], [0.98, 8.281, 9.094], [8.785, 7.109, 4.565], [6.812, 9.607, 8.027], [5.88, 5.946, 3.214], [6.748, 8.164, 3.095], [7.657, 1.887, 4.744], [0.589, 7.891, 2.228], [8.209, 9.946, 9.377], [6.763, 5.567, 8.796], [9.217, 4.927, 4.284], [0.552, 0.079, 0.003], [0.54, 6.569, 9.0], [8.533, 2.485, 6.599], [3.216, 5.944, 5.965], [4.335, 7.889, 3.987], [6.094, 1.989, 4.037], [3.895, 0.975, 9.748], [7.972, 2.992, 0.066], [7.164, 1.182, 1.231], [4.493, 9.286, 8.624], [0.345, 4.274, 2.64], [8.707, 6.011, 7.969], [8.394, 3.712, 2.305], [8.163, 6.654, 6.451], [2.751, 2.061, 6.072], [3.678, 6.855, 2.048], [9.346, 1.021, 7.579], [7.178, 0.387, 3.484], [1.346, 8.707, 4.134], [8.85, 4.739, 5.997], [1.322, 3.711, 8.8], [4.214, 6.795, 7.899], [2.274, 2.437, 0.623], [2.2, 7.65, 5.9], [6.234, 9.703, 4.843], [4.316, 2.649, 2.846], [3.012, 1.201, 1.622], [4.613, 0.34, 4.987], [2.811, 1.826, 3.299], [1.293, 5.473, 7.23], [9.087, 4.283, 8.989], [7.252, 6.327, 4.178], [1.745, 4.702, 1.462], [6.78, 6.25, 1.281], [4.857, 4.655, 4.063], [2.56, 4.302, 6.901], [8.917, 1.208, 5.062], [0.042, 6.552, 3.239], [7.424, 7.99, 5.14], [4.979, 0.749, 2.22], [2.871, 8.357, 9.528], [7.564, 2.347, 2.89], [5.473, 6.928, 4.797], [1.261, 2.779, 2.508], [6.133, 6.29, 5.939], [7.416, 9.016, 6.555], [2.078, 7.05, 1.365], [1.802, 7.23, 7.979], [2.145, 0.366, 0.369], [0.209, 6.324, 1.507], [9.815, 2.847, 3.542], [8.242, 5.376, 1.58], [9.619, 1.488, 0.484], [3.309, 2.653, 7.608], [9.848, 6.07, 5.485], [9.391, 7.71, 0.057], [5.507, 3.964, 1.629], [2.339, 0.143, 4.421], [3.011, 8.813, 3.454], [4.099, 1.96, 4.461]]}}, "run_times": ["melt and quenches on learned NEPs in LAMMPS, and an anneal on PET-MAD-S 1.6, 6 runs (150 atoms): 6,909 to 7,986 s each on 4 vCPUs (AMD EPYC).", "r²SCAN+rVV10 relaxation in VASP, 6 runs (150 atoms): 545 to 1,759 s each on 16 vCPUs (AMD EPYC).", "r²SCAN response to a field in VASP, 3 runs (150 atoms): 1,050 to 2,189 s each on 16 vCPUs (AMD EPYC).", "r²SCAN+rVV10 force constants in VASP, 3 runs (150 atoms): 445 to 727 s each on 16 vCPUs (AMD EPYC).", "r²SCAN+rVV10 elastic constants in VASP, 5 runs (150 atoms): 814 to 1,321 s each on 16 vCPUs (AMD EPYC).", "HSE06 levels in VASP, 4 runs (150 atoms): 79 to 1,279 s each on 16 vCPUs (AMD EPYC).", "r²SCAN optical spectrum in VASP, 4 runs (150 atoms): 282 to 587 s each on 16 vCPUs (AMD EPYC, Intel Xeon).", "r²SCAN response to a field in VASP, with no result: 61 s on 16 vCPUs (AMD EPYC).", "r²SCAN+rVV10 elastic constants in VASP, with no result: 1,764 s on 16 vCPUs (AMD EPYC)."]}